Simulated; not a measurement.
{"formula": "PmSI", "space_group": "R-3m", "property": "band gap", "method": {"name": "HSE06, without phonons or spin–orbit coupling, but for the values that name the coupling", "program": "our DFT code", "known_error": "In our tests on six semiconductors with 4f electrons in the core, HSE06's gap was narrower than the measured one, mostly an edge of absorption, by 0.35 eV on average and by up to 0.6."}, "notes": ["HSE06's band edges were sought on its k-mesh, at points where the ground state's bands lie at or near their edges, and where its own levels pointed to a narrower gap. So a place that symmetry doesn't fix is usually taken from those bands, and is only rough.", "Real 4f levels can lie within the gap, and absorb light below it.", "Coordinates of k are in the reciprocal axes of the conventional cell.", "The remaining notes are on the crystal's structure and ground state.", "Pm is calculated as trivalent, with its 4f electrons held in the core, so their moment and levels are left out. Its PAW file is pslibrary's, regenerated with an added f projector that was set by agreement with VASP.", "The ground state's values with spin–orbit coupling are our DFT code's without it, plus the changes that VASP finds in r²SCAN, since our DFT code can't add it with our PAW files that hold 4f electrons in the core."], "caution": "The crystal's structure or ground state is in some doubt; see the notes after the results.", "values": {"band_gap_eV": 3.28, "gap_type": "indirect", "valence_top_at": "Γ", "conduction_bottom_at": "near k = (0.32, 0.32, 0)", "least_direct_gap_eV": 3.6, "least_direct_gap_at": "Γ", "band_gap_with_spin_orbit_eV": 3.18, "least_direct_gap_with_spin_orbit_eV": 3.5}, "structure": {"cell": {"a": 4.586, "c": 32.763}, "sites": [["Pm", "6c", 0, 0, 0.1117], ["S", "6c", 0, 0, 0.1983], ["I", "6c", 0, 0, 0.384]], "relaxed_in": "r²SCAN+rVV10", "starting_structure": "a guess, made by putting other elements into another crystal's structure, and relaxing or resizing it with learned potentials"}, "ground_state": {"method": "r²SCAN+rVV10", "program": "our DFT code", "energy_above_hull_meV_per_atom": 0, "band_gap_eV": 2.68, "band_gap_with_spin_orbit_eV": 2.58, "magnetic_order_without_4f_moments": "none"}, "notes_on_the_results": {"notes": ["The gap with spin–orbit coupling is HSE06's, less the 0.10 eV that the coupling takes from the gap in VASP's r²SCAN on this structure. That is only an estimate, and may be too wide, since VASP's band edges weren't searched for. The least direct gap with it is estimated in the same way. The coupling can't be added in our DFT code, since our PAW files with 4f electrons in the core are only scalar-relativistic.", "The remaining notes are on the crystal's structure and ground state.", "The ground state's band edges weren't searched for again with spin–orbit coupling, so its gap with that may be too wide."]}, "run_times": {"this_property": ["Our DFT code, HSE06 single point with band energies (6 atoms, 50 k-points, bands at 4 k-points): 32 s on 16 vCPUs (Intel Xeon)."]}}